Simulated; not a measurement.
{"series": "Ru in place of Ni at the grain boundaries of NiAl (CsCl type)", "what_changes": "the boundary", "about": "These values are gathered from the members' own records, and the series may have further members that aren't given here. A pair of members is compared in the methods that have both. The methods disagree on it if two put it in opposite orders, each by more than any stated margin, and it's otherwise too close to tell if one is within that margin. Signs are counted likewise. A percentage is null where the mean size is within the margin. Agreement between methods doesn't show that they're right.", "quantities": [{"quantity": "segregation energy, in eV: the guest's lowest form at the boundary less its lowest in the bulk, so negative where it's bound", "methods_and_checks": ["r²SCAN relaxations, from a learned potential's search, with the other methods as single points on those structures, scaled to their own lattices. They're at 0 K, with one guest in a small periodic cell. A guest is kept to its named sort of site, in the bulk too, though it may prefer another. In our tests on 6 cases in conducting compounds, twice the area moved the lowest segregation energy by 0.03 eV on average (3% of the mean size, and at most 0.05 eV), and the change in the work of separation by 0.02 eV on average (2% of the mean size, and at most 0.03 eV). Harder searches on other potentials found a form over 0.05 eV lower, in the bulk or at the boundary, in 1 of 20 random cases, and on the faces in 1 of 20. The wider cells were of NiAl, RuAl and TiN, the searches were in those, ZrN and TaN, and neither had a silicide or an antisite. Too few measurements could be compared to pass or fail our segregation energies in conducting compounds. Against the only one, a loosely measured free energy in NiAl, r²SCAN bound the guest too strongly, by 438% of the measured size."], "members": [{"member": "Σ3 (112)[1-10] symmetric tilt boundary", "r²SCAN": -0.11, "PBEsol": -0.13, "RPBE": -0.11}, {"member": "Σ3 (111)[1-10] symmetric tilt boundary", "r²SCAN": -0.18, "PBEsol": -0.16, "RPBE": -0.13}, {"member": "Σ7 (321)[-111] symmetric tilt boundary", "r²SCAN": -0.16, "PBEsol": -0.13, "RPBE": -0.08}, {"member": "Σ9 (221)[1-10] symmetric tilt boundary", "r²SCAN": 0.07, "PBEsol": 0.07, "RPBE": 0.07}, {"member": "Σ5 (310)[001] symmetric tilt boundary", "r²SCAN": -0.4, "PBEsol": -0.36, "RPBE": -0.3}], "agreement": {"margin": 0.05, "all methods": {"on_each_member's_sign": {"agree": 5, "disagree": 0}, "on_each_pair's_order": {"agree": 7, "disagree": 0, "too_close_to_tell": 3}}, "PBEsol against r²SCAN": {"on_each_member's_sign": {"agree": 5, "disagree": 0}, "on_each_pair's_order": {"agree": 7, "disagree": 0, "too_close_to_tell": 3}, "mean_difference": 0.014, "mean_absolute_difference_as_percent_of_the_mean_size": 12.0, "mean_absolute_difference_in_changes_between_members_as_percent_of_their_mean_size": 14.9}, "RPBE against r²SCAN": {"on_each_member's_sign": {"agree": 5, "disagree": 0}, "on_each_pair's_order": {"agree": 7, "disagree": 0, "too_close_to_tell": 3}, "mean_difference": 0.046, "mean_absolute_difference_as_percent_of_the_mean_size": 25.0, "mean_absolute_difference_in_changes_between_members_as_percent_of_their_mean_size": 27.7}}}, {"quantity": "change in the ideal work of separation, in eV for each guest, when the boundary is parted into two free faces, with the guest in its lowest form on or just under either face", "methods_and_checks": ["r²SCAN relaxations, from a learned potential's search, with the other methods as single points on those structures, scaled to their own lattices. They're at 0 K, with one guest in a small periodic cell. A guest is kept to its named sort of site, in the bulk too, though it may prefer another. In our tests on 6 cases in conducting compounds, twice the area moved the lowest segregation energy by 0.03 eV on average (3% of the mean size, and at most 0.05 eV), and the change in the work of separation by 0.02 eV on average (2% of the mean size, and at most 0.03 eV). Harder searches on other potentials found a form over 0.05 eV lower, in the bulk or at the boundary, in 1 of 20 random cases, and on the faces in 1 of 20. The wider cells were of NiAl, RuAl and TiN, the searches were in those, ZrN and TaN, and neither had a silicide or an antisite. Too few measurements could be compared to pass or fail our changes to cohesion in conducting compounds. r²SCAN had the right sign for 0 of 2 guests that mechanical tests find to strengthen NiAl's boundaries, or for 2 of 2 with the guest left where the cut finds it. No other compound was checked."], "members": [{"member": "Σ3 (112)[1-10] symmetric tilt boundary", "r²SCAN": 0.0, "PBEsol": 0.03, "RPBE": 0.04}, {"member": "Σ3 (111)[1-10] symmetric tilt boundary", "note": "So its faces are metastable, and the value of a guest that disturbs them is unsure by up to about 0.7 eV.", "r²SCAN": 0.01, "PBEsol": 0.03, "RPBE": 0.02}, {"member": "Σ7 (321)[-111] symmetric tilt boundary", "r²SCAN": 0.1, "PBEsol": 0.08, "RPBE": 0.05}, {"member": "Σ9 (221)[1-10] symmetric tilt boundary", "r²SCAN": -0.13, "PBEsol": -0.11, "RPBE": -0.08}, {"member": "Σ5 (310)[001] symmetric tilt boundary", "note": "In r²SCAN, on the faces, the cell without the guest is magnetic, which may be an artefact.", "r²SCAN": 0.15, "PBEsol": 0.14, "RPBE": 0.11}], "agreement": {"margin": 0.05, "all methods": {"on_each_member's_sign": {"agree": 2, "disagree": 0, "too_close_to_tell": 3}, "on_each_pair's_order": {"agree": 6, "disagree": 0, "too_close_to_tell": 4}}, "PBEsol against r²SCAN": {"on_each_member's_sign": {"agree": 3, "disagree": 0, "too_close_to_tell": 2}, "on_each_pair's_order": {"agree": 6, "disagree": 0, "too_close_to_tell": 4}, "mean_difference": 0.008, "mean_absolute_difference_as_percent_of_the_mean_size": 25.6, "mean_absolute_difference_in_changes_between_members_as_percent_of_their_mean_size": 19.7}, "RPBE against r²SCAN": {"on_each_member's_sign": {"agree": 2, "disagree": 0, "too_close_to_tell": 3}, "on_each_pair's_order": {"agree": 6, "disagree": 0, "too_close_to_tell": 4}, "mean_difference": 0.002, "mean_absolute_difference_as_percent_of_the_mean_size": 48.7, "mean_absolute_difference_in_changes_between_members_as_percent_of_their_mean_size": 42.4}}}]}